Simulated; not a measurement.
{"series": "The ions of HfCl₃₋ₙBrₙ, in the gas", "what_changes": "the number of Cl ligands that Br replaces, n", "about": "These values are gathered from the members' own records, and the series may have further members that aren't given here. A pair of members is compared in the methods that have both. The methods disagree on it if two put it in opposite orders, each by more than any stated margin, and it's otherwise too close to tell if one is within that margin. Signs are counted likewise. A percentage is null where the mean size is within the margin. Agreement between methods doesn't show that they're right.", "quantities": [{"quantity": "the vertical ionisation energy, in eV", "methods_and_checks": ["Single points in PySCF, in a triple-zeta basis with diffuse functions (quadruple zeta for CCSD(T)), on ωB97X-D3(BJ) structures, with a shared spin–orbit shift and, unless the value is vertical, zero-point energy. A member may never have been made. The check that follows covers only the members that are marked as within it. On 24 measured vertical ionisation energies of transition metals' compounds (d⁰ and d¹⁰ halides and oxides, metallocenes and two carbonyls), ωB97M-V is off by a mean of 0.22 eV (2.3%), which passes the limit of 5% that was set beforehand, as do its trends."], "members": [{"member": "HfCl3", "ωB97M-V": 8.03, "PBE0-D3(BJ)": 8.06, "r²SCAN-D4": 8.1, "B2GP-PLYP-D3(BJ)": 8.01, "CCSD(T)": 8.01}, {"member": "HfCl2Br", "ωB97M-V": 7.97, "PBE0-D3(BJ)": 7.97, "r²SCAN-D4": 8.01, "B2GP-PLYP-D3(BJ)": 7.91, "CCSD(T)": 7.93}, {"member": "HfClBr2", "ωB97M-V": 7.9, "PBE0-D3(BJ)": 7.88, "r²SCAN-D4": 7.93, "B2GP-PLYP-D3(BJ)": 7.82, "CCSD(T)": 7.84}, {"member": "HfBr3", "ωB97M-V": 7.84, "PBE0-D3(BJ)": 7.8, "r²SCAN-D4": 7.85, "B2GP-PLYP-D3(BJ)": 7.73, "CCSD(T)": 7.77}], "agreement": {"margin": 0.05, "all methods": {"on_each_member's_sign": {"agree": 4, "disagree": 0}, "on_each_pair's_order": {"agree": 6, "disagree": 0}}, "PBE0-D3(BJ) against ωB97M-V": {"on_each_member's_sign": {"agree": 4, "disagree": 0}, "on_each_pair's_order": {"agree": 6, "disagree": 0}, "mean_difference": -0.0075, "mean_absolute_difference_as_percent_of_the_mean_size": 0.3, "mean_absolute_difference_in_changes_between_members_as_percent_of_their_mean_size": 35.9}, "r²SCAN-D4 against ωB97M-V": {"on_each_member's_sign": {"agree": 4, "disagree": 0}, "on_each_pair's_order": {"agree": 6, "disagree": 0}, "mean_difference": 0.0375, "mean_absolute_difference_as_percent_of_the_mean_size": 0.5, "mean_absolute_difference_in_changes_between_members_as_percent_of_their_mean_size": 29.7}, "B2GP-PLYP-D3(BJ) against ωB97M-V": {"on_each_member's_sign": {"agree": 4, "disagree": 0}, "on_each_pair's_order": {"agree": 6, "disagree": 0}, "mean_difference": -0.0675, "mean_absolute_difference_as_percent_of_the_mean_size": 0.9, "mean_absolute_difference_in_changes_between_members_as_percent_of_their_mean_size": 45.3}, "CCSD(T) against ωB97M-V": {"on_each_member's_sign": {"agree": 4, "disagree": 0}, "on_each_pair's_order": {"agree": 6, "disagree": 0}, "mean_difference": -0.0475, "mean_absolute_difference_as_percent_of_the_mean_size": 0.6, "mean_absolute_difference_in_changes_between_members_as_percent_of_their_mean_size": 26.6}}}, {"quantity": "the adiabatic ionisation energy, in eV", "methods_and_checks": ["Single points in PySCF, in a triple-zeta basis with diffuse functions (quadruple zeta for CCSD(T)), on ωB97X-D3(BJ) structures, with a shared spin–orbit shift and, unless the value is vertical, zero-point energy. A member may never have been made. Each ion has the lowest form that any start reached. Other isomers weren't searched for, and may lie lower. The check that follows covers only the members that are marked as within it. On 23 measured adiabatic ionisation energies of transition metals' compounds (small oxides, carbonyls, Cp compounds and three monofluorides), ωB97M-V is off by a mean of 0.22 eV (2.9%), which passes the limit of 5% that was set beforehand, as do its trends."], "members": [{"member": "HfCl3", "ωB97M-V": 7.78, "PBE0-D3(BJ)": 7.75, "r²SCAN-D4": 7.78, "B2GP-PLYP-D3(BJ)": 7.75, "CCSD(T)": 7.8}, {"member": "HfCl2Br", "ωB97M-V": 7.72, "PBE0-D3(BJ)": 7.68, "r²SCAN-D4": 7.71, "B2GP-PLYP-D3(BJ)": 7.67, "CCSD(T)": 7.73}, {"member": "HfClBr2", "ωB97M-V": 7.67, "PBE0-D3(BJ)": 7.61, "r²SCAN-D4": 7.64, "B2GP-PLYP-D3(BJ)": 7.59, "CCSD(T)": 7.66}, {"member": "HfBr3", "ωB97M-V": 7.61, "PBE0-D3(BJ)": 7.54, "r²SCAN-D4": 7.57, "B2GP-PLYP-D3(BJ)": 7.51, "CCSD(T)": 7.6}], "agreement": {"margin": 0.05, "all methods": {"on_each_member's_sign": {"agree": 4, "disagree": 0}, "on_each_pair's_order": {"agree": 5, "disagree": 0, "too_close_to_tell": 1}}, "PBE0-D3(BJ) against ωB97M-V": {"on_each_member's_sign": {"agree": 4, "disagree": 0}, "on_each_pair's_order": {"agree": 5, "disagree": 0, "too_close_to_tell": 1}, "mean_difference": -0.05, "mean_absolute_difference_as_percent_of_the_mean_size": 0.6, "mean_absolute_difference_in_changes_between_members_as_percent_of_their_mean_size": 25.0}, "r²SCAN-D4 against ωB97M-V": {"on_each_member's_sign": {"agree": 4, "disagree": 0}, "on_each_pair's_order": {"agree": 5, "disagree": 0, "too_close_to_tell": 1}, "mean_difference": -0.02, "mean_absolute_difference_as_percent_of_the_mean_size": 0.3, "mean_absolute_difference_in_changes_between_members_as_percent_of_their_mean_size": 25.0}, "B2GP-PLYP-D3(BJ) against ωB97M-V": {"on_each_member's_sign": {"agree": 4, "disagree": 0}, "on_each_pair's_order": {"agree": 5, "disagree": 0, "too_close_to_tell": 1}, "mean_difference": -0.065, "mean_absolute_difference_as_percent_of_the_mean_size": 0.8, "mean_absolute_difference_in_changes_between_members_as_percent_of_their_mean_size": 42.9}, "CCSD(T) against ωB97M-V": {"on_each_member's_sign": {"agree": 4, "disagree": 0}, "on_each_pair's_order": {"agree": 5, "disagree": 0, "too_close_to_tell": 1}, "mean_difference": 0.0025, "mean_absolute_difference_as_percent_of_the_mean_size": 0.2, "mean_absolute_difference_in_changes_between_members_as_percent_of_their_mean_size": 19.6}}}, {"quantity": "the adiabatic electron affinity, in eV", "methods_and_checks": ["Single points in PySCF, in a triple-zeta basis with diffuse functions (quadruple zeta for CCSD(T)), on ωB97X-D3(BJ) structures, with a shared spin–orbit shift and, unless the value is vertical, zero-point energy. A member may never have been made. Each ion has the lowest form that any start reached. Other isomers weren't searched for, and may lie lower. The check that follows covers only the members that are marked as within it. On 36 measured adiabatic electron affinities of transition metals' compounds (mostly oxides and carbonyls, with only two halides), ωB97M-V is off by a mean of 0.20 eV (9.8%), which passes the limit of 12% that was set beforehand, as do its trends."], "members": [{"member": "HfCl3", "ωB97M-V": 1.34, "PBE0-D3(BJ)": 1.2, "r²SCAN-D4": 1.1, "B2GP-PLYP-D3(BJ)": 1.33, "CCSD(T)": 1.45}, {"member": "HfCl2Br", "ωB97M-V": 1.35, "PBE0-D3(BJ)": 1.21, "r²SCAN-D4": 1.12, "B2GP-PLYP-D3(BJ)": 1.34, "CCSD(T)": 1.46}, {"member": "HfClBr2", "ωB97M-V": 1.37, "PBE0-D3(BJ)": 1.22, "r²SCAN-D4": 1.13, "B2GP-PLYP-D3(BJ)": 1.35, "CCSD(T)": 1.48}, {"member": "HfBr3", "ωB97M-V": 1.38, "PBE0-D3(BJ)": 1.23, "r²SCAN-D4": 1.21, "B2GP-PLYP-D3(BJ)": 1.36, "CCSD(T)": 1.5}], "agreement": {"margin": 0.05, "all methods": {"on_each_member's_sign": {"agree": 4, "disagree": 0}, "on_each_pair's_order": {"agree": 0, "disagree": 0, "too_close_to_tell": 6}}, "PBE0-D3(BJ) against ωB97M-V": {"on_each_member's_sign": {"agree": 4, "disagree": 0}, "on_each_pair's_order": {"agree": 0, "disagree": 0, "too_close_to_tell": 6}, "mean_difference": -0.145, "mean_absolute_difference_as_percent_of_the_mean_size": 10.7, "mean_absolute_difference_in_changes_between_members_as_percent_of_their_mean_size": null}, "r²SCAN-D4 against ωB97M-V": {"on_each_member's_sign": {"agree": 4, "disagree": 0}, "on_each_pair's_order": {"agree": 0, "disagree": 0, "too_close_to_tell": 6}, "mean_difference": -0.22, "mean_absolute_difference_as_percent_of_the_mean_size": 16.2, "mean_absolute_difference_in_changes_between_members_as_percent_of_their_mean_size": null}, "B2GP-PLYP-D3(BJ) against ωB97M-V": {"on_each_member's_sign": {"agree": 4, "disagree": 0}, "on_each_pair's_order": {"agree": 0, "disagree": 0, "too_close_to_tell": 6}, "mean_difference": -0.015, "mean_absolute_difference_as_percent_of_the_mean_size": 1.1, "mean_absolute_difference_in_changes_between_members_as_percent_of_their_mean_size": null}, "CCSD(T) against ωB97M-V": {"on_each_member's_sign": {"agree": 4, "disagree": 0}, "on_each_pair's_order": {"agree": 0, "disagree": 0, "too_close_to_tell": 6}, "mean_difference": 0.112, "mean_absolute_difference_as_percent_of_the_mean_size": 8.3, "mean_absolute_difference_in_changes_between_members_as_percent_of_their_mean_size": null}}}, {"quantity": "the peak of the total cross section for ionisation by electrons, in Å²", "methods_and_checks": ["The binary-encounter-Bethe (BEB) model, on PySCF's Hartree–Fock orbitals with its threshold moved to DFT's ionisation energy, or on G₀W₀'s levels from ωB97X-D3(BJ). Both have core potentials beyond Ne. On 1 measured peak cross section of a transition metal's compound, BEB on Hartree–Fock's levels is off by 0.30 Å² (2.0%), but that is too few to judge."], "members": [{"member": "HfCl3", "BEB on Hartree–Fock's levels": 13.0, "BEB on G₀W₀'s levels": 14.5}, {"member": "HfCl2Br", "BEB on Hartree–Fock's levels": 13.8, "BEB on G₀W₀'s levels": 15.4}, {"member": "HfClBr2", "BEB on Hartree–Fock's levels": 14.7, "BEB on G₀W₀'s levels": 16.3}, {"member": "HfBr3", "BEB on Hartree–Fock's levels": 15.6, "BEB on G₀W₀'s levels": 17.2}], "agreement": {"BEB on G₀W₀'s levels against BEB on Hartree–Fock's levels": {"on_each_member's_sign": {"agree": 4, "disagree": 0}, "on_each_pair's_order": {"agree": 6, "disagree": 0}, "mean_difference": 1.58, "mean_absolute_difference_as_percent_of_the_mean_size": 11.0, "mean_absolute_difference_in_changes_between_members_as_percent_of_their_mean_size": 3.4}}}, {"quantity": "the mean static electronic polarisability, in Å³", "methods_and_checks": ["ωB97M-V without its VV10 term, in PySCF, with all electrons in x2c-TZVPPall and diffuse functions. The polarisability is the electronic part alone, from the dipole in small static fields. The check that follows covers only the members that are marked as within it. On 16 measured polarisabilities (of hydrides, halides, three metallocenes and OsO4), ωB97M-V is off by a mean of 0.31 Å³ (3.6%), which passes the limit of 6% that was set beforehand, as do its trends."], "members": [{"member": "HfCl3", "ωB97M-V": 12.6}, {"member": "HfCl2Br", "ωB97M-V": 13.7}, {"member": "HfClBr2", "ωB97M-V": 14.8}, {"member": "HfBr3", "ωB97M-V": 15.9}]}]}